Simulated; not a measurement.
{"material": "amorphous Si₅₅B₂₉H₁₁C₅ at 2.268 g/cm³", "nominal_atomic_percent": {"B": 29.0, "C": 5.0, "H": 11.0, "Si": 55.0}, "how_its_cells_were_made": "Learned potentials (NEPs) cooled 6 melts of about 109 atoms (starting temperature 2400 to 2500 K) at 5.2 to 5.5 K/ps, at the stated density. Of several coolings of each, the amorphous one of lowest energy was annealed by the learned potential PET-MAD. The amorphous ones were 6 from NEP89. VASP, in r²SCAN+rVV10 without spin, then relaxed each glass's atoms at 0 K. Springs hindered gas molecules from forming while it was hot. The density is an input. So fast a quench leaves far more dangling bonds than a real film has, and the composition may really crystallise or unmix.", "cells": 6, "density": {"method": "It's an input.", "g_per_cm3": 2.27}, "pressure": {"method": "The static pressure at that density, in r²SCAN+rVV10 by our DFT code.", "known_error": "It was within 1.5 GPa of VASP's in 19 films. It depends on the quench, and isn't a prediction of a deposited film's stress.", "gpa": -0.4}, "thermal_conductivity": {"method": "Calculated by the harmonic theory of Allen and Feldman, in r²SCAN+rVV10 without spin, by our plane-wave PAW DFT code. That relaxed each cell's atoms again at its volume, to 0.003 eV/Å, and found its force constants by perturbation theory, at 500 eV and the k-point (¼, ¼, ¼). They were interpolated to 4×4×4 wavevectors. The long-ranged forces of the Born charges are left out in every cell, where the filled and empty levels at that k-point, which may be a defect's, lie within 0.5 eV, and the levels there are smeared by 0.05 eV. A mode's diffusivity sums its couplings to the others by the heat flux, and we gave that sum's delta function a Gaussian's standard deviation of 1.3 to 1.4 meV, which is four spacings of the lower half of the modes. The modes have Bose–Einstein statistics, and the structure is frozen at every temperature. Anharmonicity, the long free paths of sound waves, any electrons' heat and a film's interfaces are left out.", "known_error": "It failed its check, and can read far too low. For 17 films of silicon nitride, silicon and carbon at room temperature, it gave a median 0.7 of the measured value, and 0.4 to 1.0 for eight in ten. It told them apart no better than one constant does. Hydrogenated silicon came out at a third of the measured value, and a bulk diamond-like carbon at under a tenth. Three carbon films read 0.8 to 1.5 at room temperature, and 0.4 to 0.9 at 100 K.", "numerical_tests": "In tests on ten networks' cells, more k-points moved the value at 300 K by 1% or less, and the Born charges' forces by up to 3%. Twice the atoms raised silicon's by 11%. VASP's force constants, with our own sum, agreed within about 1% in one cell.", "cautions": ["Some of these results are doubtful; see the notes after them."], "at_300_k_w_per_m_k": 0.7, "its_standard_error_over_the_cells": 0.01, "by_cell_at_300_k_w_per_m_k": {"1": 0.719, "2": 0.72, "3": 0.705, "4": 0.72, "5": 0.711, "6": 0.627}, "thermal_diffusivity_at_300_k_mm2_per_s": 0.367, "by_temperature_w_per_m_k": {"100 K": 0.395, "150 K": 0.534, "200 K": 0.617, "250 K": 0.668, "300 K": 0.7, "400 K": 0.737, "500 K": 0.756, "600 K": 0.767}, "notes_on_the_results": {"cautions": ["In every cell, halving or doubling the Gaussian changes the value at 100 K by 13 to 17%."]}}, "minimum_thermal_conductivity": {"method": "Cahill and Pohl's formula, for comparison, with the speeds of sound from Voigt's averages of VASP's r²SCAN+rVV10 elastic constants. For those a learned potential proposed how the ions follow a strain.", "known_error": "For 17 films, the value at 300 K was a median 0.75 of the measured one, and 0.55 to 1.5 for eight in ten. It told them apart no better than one constant does.", "longitudinal_and_transverse_speeds_km_per_s": [8.21, 4.82], "at_300_k_w_per_m_k": 1.3, "at_high_temperature_w_per_m_k": 1.7}, "thermodynamics": {"method": "Our harmonic sums over the same r²SCAN+rVV10 modes of our DFT code, at constant volume.", "known_error": "They weren't checked against measurements. They leave out anharmonicity, expansion, the glass transition and the configurational entropy.", "heat_capacity_j_per_g_k": {"100 K": 0.284, "150 K": 0.47, "200 K": 0.624, "250 K": 0.747, "300 K": 0.842, "400 K": 0.973, "500 K": 1.05, "600 K": 1.11}, "vibrational_entropy_at_300_k_j_per_k_and_mole_of_atoms": 14.6, "zero_point_energy_mev_per_atom": 98.8}, "vibrations": {"method": "Our sums over the same harmonic r²SCAN+rVV10 modes and Allen–Feldman diffusivities of our DFT code, with the cells pooled. A participation ratio is 1 where all atoms share a mode's energy equally.", "known_error": "They weren't checked against measurements. In four cells of various glasses, VASP's wavenumbers agreed within about 5 cm⁻¹ (root mean square). So small a cell describes the lowest band poorly, and overstates a localised mode's participation ratio.", "columns": ["per cent of the modes", "their mean diffusivity in mm²/s", "per cent of the conductivity at 300 K", "their mean participation ratio at Γ"], "by_wavenumber_per_cm": {"0 to 200": [18.9, 0.716, 54.8, 0.36], "200 to 400": [26.4, 0.386, 36.3, 0.38], "400 to 600": [24.8, 0.115, 8.1, 0.25], "600 to 800": [12.9, 0.026, 0.6, 0.1], "800 to 1000": [10.2, 0.014, 0.2, 0.08], "1000 to 1200": [2.5, 0.006, 0.0, 0.04], "1200 to 1400": [0.6, 0.0, 0.0, 0.02], "1400 to 1600": [0.2, 0.0, 0.0, 0.01], "1600 to 1800": [0.1, 0.0, 0.0, 0.01], "1800 to 2000": [0.3, 0.001, 0.0, 0.01], "2000 to 2200": [0.4, 0.0, 0.0, 0.01], "2200 to 2400": [0.4, 0.0, 0.0, 0.01], "2400 to 2600": [1.5, 0.0, 0.0, 0.01], "2600 to 2800": [0.4, 0.0, 0.0, 0.01], "2800 to 3000": [0.3, 0.0, 0.0, 0.01], "3000 to 3200": [0.2, 0.0, 0.0, 0.01]}}, "run_times": ["r²SCAN+rVV10 relaxation, perturbation theory and Allen–Feldman sums in our DFT code, 6 runs (105 to 111 atoms): 526 to 713 s each on 16 vCPUs (AMD EPYC)."]}